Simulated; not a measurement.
{"material": "amorphous SiO₂/largely crystalline HfO₂ with an oxide layer of Sn", "family": "dipole layers between amorphous silica and largely crystalline hafnia", "design": {"dopant": "Sn", "codopant": null, "share": 50}, "added_cations_1e14_per_cm2": {"Sn": 7.26}, "method": "Learned potentials made this structure. NEP89 quenched the two films, and PET-MAD relaxed them, and then, with every mass set to 25 u, melted the middle of the stack at 5000 K, held it at 3200 K for 4.5 ps, cooled it to 1400 K in 9 ps and then to 100 K, and relaxed it. r²SCAN at 500 eV (PAW, Γ point, dipole correction) then relaxed it for up to 12 steps, towards 0.12 eV/Å. Atoms tagged 0 stayed where the potentials put them, and those tagged 2 moved as one body. The undoped stacks' and crystalline oxides' values were calculated beforehand in the DFT code, with the same PAW files. A threshold shift is the vacuum step of a blank, which is the same stack with a layer of HfO₂, less this stack's.", "check_against_measurements": "This method missed its check: for six elements, differences between mean shifts were 0.32 V off, where 0.25 was allowed and predicting no change gives 0.44. That supports a large change's direction, and not its size. The other quantities are unchecked. No measured shift was compared for Sn.", "limits": "There is no silicon channel, gate metal or fixed charge, and the layer was put at the interface by hand. The potentials have no explicit long-range electrostatics. PET-MAD's energies favour large dipoles more than r²SCAN's do, so it probably exaggerates differences between layers. The slab's free faces can set its gap. The melt's height is fixed by an assumed volume for each oxide, which the added thickness mostly repeats.", "note": "This is one small glass. Its step scatters from glass to glass by 0.6 to 1.2 V, depending on the layer, so only the mean of many is a prediction. A state's shares are as the DFT code divides it among the atoms, and another division would give other shares.", "zero_of_the_shifts": "The blank only adds HfO₂ to HfO₂, which should shift nothing, yet its vacuum step lies 0.26 ± 0.05 V from that of the stack with no layer, for an unknown cause. So the zero of these shifts is unsure by about that much, and those from the blank were mostly more negative than the measured ones. This layer's mean shift is negative from the blank and positive from the stack with no layer, so the calculation doesn't show which way it moves a threshold.", "threshold_shift_of_all_cells_V": {"mean": -0.005, "standard_error": 0.066, "cells": 121, "mean_from_the_stack_with_no_layer": 0.246}, "r2SCAN": {"vacuum_step_hafnia_less_silica_eV": -1.256, "slab_gap_eV": 2.606, "highest_filled_state_shares": {"Si": 0.0, "O": 0.96, "Hf": 0.04, "Sn": 0.0}, "lowest_empty_state_shares": {"Si": 0.03, "O": 0.6, "Hf": 0.05, "Sn": 0.33}, "threshold_shift_V": -0.528, "largest_force_left_eV_per_angstrom": 0.093, "dopants": {"Sn": {"effective_coordination_number": 4.94, "oxygen_bond_angstrom": 2.018, "share_of_its_oxygens_on_Si": 0.47, "share_of_its_oxygens_on_Hf": 0.5}}, "Si_O_Si_bridges": 39, "oxygens_on_one_Si": 19, "O_O_bonds": 0}, "structure_from_the_learned_potentials": {"cell_angstrom": [10.5, 10.5, 29.0], "elements": "Si Si Si O O Si O Si O O O O O Si O Si O Si O O O Si O O Si O O O O O Si Si Si O Si Si O Si O O O O Si O Si O O O O O Si Si O O O Si Si O O O Si O O Si O O O O O O O O O O Hf O Hf Hf Hf O O Hf O O O O O O Hf Hf O Hf Hf O O Hf Hf O O Hf Hf Hf O O O Hf O Hf O Hf Hf O O O O O Hf O O Hf O O O O O O O O O O Hf O O O O O Hf O O Hf O O O Hf Sn O Sn O O Sn O O O O O O O Sn O Sn Sn O O O O Sn O Sn", "tags": "011111111000010101011101111100100011001111100111110000000001000010010111211122221121122112212122121221212111221211121122111121211211222121222221111111111111111111111111", "positions_angstrom": [[6.223, 4.49, 6.45], [6.121, 4.219, 9.544], [8.471, 2.748, 10.598], [3.27, 2.67, 12.198], [7.501, 7.236, 10.806], [1.592, 5.583, 10.685], [1.074, 4.874, 9.313], [1.04, 9.741, 15.174], [6.819, 1.284, 18.243], [4.187, 0.811, 5.799], [7.568, 8.087, 5.901], [6.368, 3.982, 7.978], [7.666, 4.291, 5.702], [4.224, 6.64, 11.627], [9.73, 7.758, 7.382], [4.516, 2.173, 11.306], [4.166, 2.169, 7.993], [7.114, 6.775, 16.152], [9.373, 4.705, 7.636], [8.567, 2.436, 12.142], [1.663, 9.018, 13.866], [2.814, 8.982, 12.714], [4.89, 8.663, 6.254], [0.753, 5.816, 20.248], [5.169, 0.574, 13.54], [5.716, 5.752, 9.602], [4.025, 10.019, 13.078], [6.856, 9.905, 10.623], [3.679, 10.112, 8.093], [10.27, 10.38, 7.11], [7.403, 0.085, 9.261], [9.988, 9.17, 8.124], [6.169, 7.696, 6.71], [6.127, 0.39, 8.275], [6.182, 7.272, 9.811], [5.668, 4.22, 17.266], [9.416, 6.224, 5.352], [9.2, 7.764, 5.847], [9.853, 3.232, 9.97], [1.176, 4.905, 12.113], [5.36, 5.78, 12.435], [10.108, 9.213, 11.006], [0.995, 8.682, 10.376], [8.571, 9.499, 8.801], [10.389, 3.931, 8.649], [3.366, 7.466, 12.739], [8.04, 1.511, 9.633], [7.461, 3.99, 10.388], [1.01, 7.092, 10.598], [10.105, 7.096, 14.497], [9.216, 4.729, 6.006], [3.746, 9.859, 6.473], [6.428, 7.874, 8.333], [5.076, 3.48, 5.844], [2.205, 9.547, 5.932], [0.645, 10.102, 5.776], [0.906, 2.618, 6.107], [0.977, 9.071, 8.744], [0.717, 1.18, 5.304], [4.912, 7.804, 10.687], [3.995, 2.358, 6.373], [5.842, 6.102, 6.412], [2.51, 2.918, 5.981], [4.596, 0.791, 8.756], [4.225, 0.924, 10.303], [0.59, 2.769, 7.727], [10.373, 3.712, 5.43], [3.218, 5.705, 10.765], [10.183, 8.895, 5.081], [8.648, 10.316, 13.065], [0.861, 1.56, 13.059], [6.427, 0.062, 14.406], [9.627, 4.648, 22.096], [6.429, 8.506, 18.815], [9.595, 4.842, 19.599], [2.108, 1.443, 18.177], [0.878, 0.512, 22.39], [6.127, 8.421, 23.486], [2.623, 3.174, 23.489], [6.127, 9.895, 22.097], [7.034, 3.539, 16.571], [9.686, 1.705, 19.666], [6.126, 1.922, 21.904], [9.625, 2.226, 17.726], [3.135, 9.674, 17.656], [4.375, 1.878, 23.862], [0.877, 1.883, 23.862], [4.375, 1.803, 19.998], [6.3, 2.408, 19.835], [9.626, 3.176, 23.489], [2.628, 9.898, 22.103], [8.146, 9.348, 14.839], [6.124, 3.173, 23.488], [1.29, 5.5, 15.361], [0.877, 7.131, 23.862], [9.63, 8.425, 23.491], [4.894, 8.692, 17.391], [2.627, 1.925, 21.903], [9.754, 10.122, 18.679], [4.376, 0.511, 22.388], [4.374, 5.759, 22.382], [6.528, 1.442, 16.196], [6.13, 7.171, 21.9], [4.239, 7.148, 18.396], [7.872, 1.878, 23.86], [0.086, 6.865, 16.418], [1.013, 0.739, 20.235], [1.339, 9.898, 18.59], [7.878, 7.128, 23.855], [0.876, 5.764, 22.386], [7.794, 10.0, 18.57], [0.873, 4.325, 23.915], [5.811, 4.227, 18.932], [0.448, 3.282, 19.91], [9.644, 5.16, 17.488], [4.375, 4.319, 23.91], [2.434, 2.538, 19.822], [4.941, 2.632, 17.096], [9.633, 1.927, 21.905], [2.627, 8.423, 23.489], [5.632, 1.54, 12.328], [8.512, 7.65, 16.418], [10.035, 3.622, 14.59], [7.858, 0.677, 20.285], [7.875, 4.32, 23.911], [7.907, 5.918, 20.163], [9.629, 9.897, 22.102], [7.678, 10.211, 16.603], [1.751, 8.383, 19.629], [6.126, 4.645, 22.097], [2.532, 6.574, 19.574], [1.718, 6.384, 17.656], [4.378, 7.126, 23.855], [2.625, 7.174, 21.902], [9.637, 7.177, 21.903], [2.207, 9.338, 11.248], [7.875, 5.76, 22.384], [10.027, 10.29, 15.031], [2.624, 4.647, 22.1], [7.876, 0.509, 22.389], [4.379, 9.568, 23.914], [7.875, 9.569, 23.914], [0.879, 9.573, 23.919], [6.031, 6.402, 19.486], [3.439, 1.235, 16.735], [8.909, 5.379, 12.434], [7.217, 6.144, 12.906], [7.304, 5.768, 14.906], [0.893, 8.8, 16.534], [0.007, 5.36, 13.601], [5.024, 3.341, 10.331], [8.261, 1.913, 15.155], [8.275, 3.269, 19.88], [4.397, 1.59, 14.61], [2.77, 4.192, 18.702], [6.021, 7.961, 15.864], [2.068, 0.498, 15.39], [8.278, 8.977, 11.602], [2.475, 2.974, 15.765], [2.6, 4.76, 16.754], [9.497, 1.592, 13.614], [6.658, 5.925, 17.479], [4.335, 5.836, 20.377], [4.528, 5.066, 16.456], [5.078, 0.091, 16.634], [9.062, 3.475, 16.348], [7.546, 8.087, 13.303], [2.482, 2.145, 13.928]]}, "structure_after_r2SCAN": {"cell_angstrom": [10.5, 10.5, 29.0], "elements": "Si Si Si O O Si O Si O O O O O Si O Si O Si O O O Si O O Si O O O O O Si Si Si O Si Si O Si O O O O Si O Si O O O O O Si Si O O O Si Si O O O Si O O Si O O O O O O O O O O Hf O Hf Hf Hf O O Hf O O O O O O Hf Hf O Hf Hf O O Hf Hf O O Hf Hf Hf O O O Hf O Hf O Hf Hf O O O O O Hf O O Hf O O O O O O O O O O Hf O O O O O Hf O O Hf O O O Hf Sn O Sn O O Sn O O O O O O O Sn O Sn Sn O O O O Sn O Sn", "tags": "011111111000010101011101111100100011001111100111110000000001000010010111211122221121122112212122121221212111221211121122111121211211222121222221111111111111111111111111", "positions_angstrom": [[6.223, 4.49, 6.45], [6.084, 4.231, 9.532], [8.436, 2.77, 10.584], [3.207, 2.679, 12.148], [7.494, 7.207, 10.769], [1.585, 5.575, 10.66], [1.084, 4.864, 9.289], [0.954, 9.76, 15.092], [6.772, 1.329, 18.152], [4.187, 0.811, 5.799], [7.568, 8.087, 5.901], [6.368, 3.982, 7.978], [7.666, 4.291, 5.702], [4.213, 6.637, 11.615], [9.73, 7.758, 7.382], [4.468, 2.19, 11.277], [4.166, 2.169, 7.993], [7.045, 6.772, 16.036], [9.373, 4.705, 7.636], [8.496, 2.468, 12.131], [1.616, 8.996, 13.828], [2.781, 8.955, 12.691], [4.89, 8.663, 6.254], [0.648, 5.89, 20.129], [5.09, 0.584, 13.496], [5.664, 5.76, 9.578], [3.973, 10.006, 13.045], [6.834, 9.882, 10.597], [3.679, 10.112, 8.093], [10.27, 10.38, 7.11], [7.398, 0.086, 9.256], [9.988, 9.17, 8.124], [6.169, 7.696, 6.71], [6.127, 0.39, 8.275], [6.162, 7.266, 9.798], [5.583, 4.253, 17.163], [9.416, 6.224, 5.352], [9.2, 7.764, 5.847], [9.824, 3.254, 9.968], [1.183, 4.867, 12.074], [5.346, 5.758, 12.398], [10.098, 9.194, 11.012], [0.976, 8.659, 10.365], [8.571, 9.499, 8.801], [10.389, 3.931, 8.649], [3.352, 7.448, 12.739], [8.024, 1.514, 9.638], [7.417, 4.007, 10.386], [0.964, 7.069, 10.597], [10.055, 7.078, 14.394], [9.216, 4.729, 6.006], [3.746, 9.859, 6.473], [6.428, 7.874, 8.333], [5.076, 3.48, 5.844], [2.205, 9.547, 5.932], [0.645, 10.102, 5.776], [0.906, 2.618, 6.107], [0.977, 9.071, 8.744], [0.717, 1.18, 5.304], [4.911, 7.81, 10.693], [3.995, 2.358, 6.373], [5.842, 6.102, 6.412], [2.51, 2.918, 5.981], [4.596, 0.791, 8.756], [4.209, 0.923, 10.295], [0.59, 2.769, 7.727], [10.373, 3.712, 5.43], [3.204, 5.726, 10.738], [10.183, 8.895, 5.081], [8.527, 10.332, 12.992], [0.784, 1.572, 12.961], [6.336, 0.063, 14.362], [9.518, 4.736, 21.986], [6.314, 8.526, 18.688], [9.493, 4.889, 19.52], [2.042, 1.46, 18.07], [0.768, 0.601, 22.278], [6.017, 8.509, 23.375], [2.513, 3.263, 23.378], [6.017, 9.983, 21.986], [6.96, 3.57, 16.494], [9.579, 1.753, 19.562], [6.017, 2.011, 21.793], [9.575, 2.257, 17.621], [3.022, 9.683, 17.472], [4.265, 1.966, 23.751], [0.767, 1.971, 23.751], [4.276, 1.798, 19.896], [6.192, 2.454, 19.719], [9.517, 3.265, 23.378], [2.518, 9.986, 21.992], [8.031, 9.365, 14.774], [6.014, 3.262, 23.377], [1.252, 5.527, 15.255], [0.767, 7.219, 23.751], [9.52, 8.514, 23.38], [4.8, 8.694, 17.242], [2.518, 2.013, 21.792], [9.647, 10.142, 18.595], [4.267, 0.599, 22.277], [4.265, 5.848, 22.271], [6.462, 1.476, 16.13], [6.02, 7.26, 21.789], [4.125, 7.168, 18.24], [7.763, 1.966, 23.749], [0.006, 6.884, 16.311], [0.914, 0.802, 20.112], [1.233, 9.948, 18.456], [7.768, 7.216, 23.744], [0.766, 5.852, 22.275], [7.693, 10.021, 18.497], [0.763, 4.413, 23.804], [5.697, 4.274, 18.834], [0.35, 3.334, 19.807], [9.551, 5.187, 17.387], [4.266, 4.407, 23.799], [2.33, 2.57, 19.709], [4.862, 2.66, 17.018], [9.523, 2.015, 21.794], [2.518, 8.512, 23.378], [5.574, 1.572, 12.315], [8.436, 7.651, 16.295], [9.997, 3.613, 14.533], [7.75, 0.723, 20.19], [7.765, 4.409, 23.8], [7.799, 5.975, 20.053], [9.52, 9.986, 21.991], [7.607, 10.229, 16.534], [1.692, 8.46, 19.501], [6.016, 4.733, 21.986], [2.432, 6.637, 19.461], [1.622, 6.408, 17.544], [4.268, 7.214, 23.744], [2.516, 7.263, 21.791], [9.528, 7.265, 21.792], [2.196, 9.304, 11.222], [7.766, 5.848, 22.273], [9.943, 10.308, 14.919], [2.514, 4.735, 21.989], [7.767, 0.598, 22.278], [4.269, 9.656, 23.802], [7.766, 9.658, 23.803], [0.769, 9.661, 23.808], [5.928, 6.449, 19.368], [3.369, 1.245, 16.633], [8.904, 5.347, 12.366], [7.214, 6.108, 12.827], [7.248, 5.731, 14.82], [0.763, 8.83, 16.449], [-0.009, 5.337, 13.536], [4.981, 3.356, 10.31], [8.182, 1.94, 15.084], [8.17, 3.317, 19.755], [4.293, 1.583, 14.555], [2.677, 4.217, 18.593], [5.973, 7.976, 15.73], [1.96, 0.534, 15.295], [8.258, 8.955, 11.561], [2.403, 2.997, 15.682], [2.531, 4.786, 16.655], [9.431, 1.572, 13.561], [6.566, 5.948, 17.367], [4.228, 5.922, 20.263], [4.452, 5.085, 16.326], [5.02, 0.124, 16.599], [8.981, 3.51, 16.261], [7.522, 8.051, 13.252], [2.383, 2.166, 13.854]]}, "run_times": ["melt and quench of 2 cells with the learned potential PET-MAD, 64 runs (168 atoms): 2,210 to 6,397 s each on 4 vCPUs (AMD EPYC, Intel Xeon).", "r²SCAN relaxation, 126 runs (168 atoms): 108 to 1,826 s each on 16 vCPUs (AMD EPYC, Intel Xeon).", "HSE06 single point, 4 runs (168 atoms): 455 to 894 s each on 16 vCPUs (AMD EPYC, Intel Xeon)."]}